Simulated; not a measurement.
{"formula": "BaNiP2O7", "space_group": "P-1", "property": "effective masses", "method": {"name": "r²SCAN+U without spin–orbit coupling or phonons, as the bare bands' conductivity masses, averaged over each edge's carriers at 300 K", "program": "The DFT code and BoltzTraP2 26.3.1"}, "notes": ["A carrier's mass is the harmonic mean over directions.", "The distance to the next band is the least at one k-point, among the states within 0.1 eV of the edge.", "The moments are held in their order, which a real crystal may have lost at 300 K. Another order, even of nearly the same energy, can halve or double a heavy mass.", "Values are capped at 50 mₑ. A heavier mass is only rough, and the interpolation's noise can make it far too light.", "These masses can depend strongly on the U, and with the same U two codes differed by a quarter in one of our tests. Real carriers in such a crystal may hop as small polarons, which are left out.", "The remaining notes are on the crystal's structure and ground state.", "In our tests on oxides of divalent Mn or Ni, the gap in r²SCAN with a U was mostly too narrow, by up to 1.8 eV.", "r²SCAN+U can choose the wrong magnetic order, or give one to a crystal that really has none."], "caution": "Some of these results are doubtful; see the notes after them.", "structure": {"cell": {"a": 5.296, "b": 7.297, "c": 7.599, "alpha": 101.94, "beta": 91.8, "gamma": 95.33}, "sites": [["Ba", "2i", 0.1927, 0.2777, 0.4332], ["Ni", "2i", 0.1786, 0.1244, 0.9021], ["P", "2i", 0.2953, 0.6941, 0.9], ["P", "2i", 0.3128, 0.7706, 0.2843], ["O", "2i", 0.0902, 0.8923, 0.2979], ["O", "2i", 0.1077, 0.8483, 0.9108], ["O", "2i", 0.2093, 0.5266, 0.7554], ["O", "2i", 0.2748, 0.6286, 0.0898], ["O", "2i", 0.3028, 0.652, 0.4251], ["O", "2i", 0.4321, 0.2217, 0.1076], ["O", "2i", 0.4307, 0.114, 0.7088]], "relaxed_in": "r²SCAN+U (U = 2.4 eV on Ni)", "starting_structure": "a calculated one from the Materials Project"}, "values": {"electron_mass_mₑ": "over 50", "electron_masses_by_direction_mₑ": {"at 15° from [110]": "over 50", "at 18° from a": "over 50", "at 5° from the normal to the ab plane": "over 50"}, "electron_density_of_states_mass_mₑ": 23, "effective_density_of_conduction_states_at_300_K_per_cm3": 2.7e+21, "distance_to_the_next_conduction_band_of_its_spin_eV": 0.13, "hole_mass_mₑ": 42, "hole_masses_by_direction_mₑ": {"at 8° from the normal to the bc plane": 19, "at 14° from b": "over 50", "at 12° from the normal to the ab plane": "over 50"}, "hole_density_of_states_mass_mₑ": 21, "effective_density_of_valence_states_at_300_K_per_cm3": 2.4e+21, "distance_to_the_next_valence_band_of_its_spin_eV": 0.0}, "ground_state": {"method": "r²SCAN+U", "program": "dft", "energy_above_hull_meV_per_atom": 0, "magnetic_order": "antiferromagnetic"}, "notes_on_the_results": {"notes": ["Electrons: 490 mₑ at 15° from [110], 900 at 18° from a and 6500 at 5° from the normal to the ab plane, with a harmonic mean of 910. Their density-of-states mass, with all bands and valleys, is 22.7 mₑ. At the edge's own wavevector, the next band of its spin lies 0.16 eV higher. Among the states within 0.1 eV of the edge, that vertical distance falls to about 0.13 eV.", "Holes: 19.4 mₑ at 8° from the normal to the bc plane, 66 at 14° from b and 180 at 12° from the normal to the ab plane, with a harmonic mean of 41.7. Their density-of-states mass, with all bands and valleys, is 20.7 mₑ. At the edge's own wavevector, the next band of its spin lies 0.04 eV lower. Among the states within 0.1 eV of the edge, that vertical distance falls to zero.", "The magnetic cell is twice as large as the crystal's primitive cell. That folds the bands, so the next band can be the same one, brought from another wavevector."], "on_the_method": {"known_error": "We have no test on magnets or on bands as narrow as its electrons' and holes', whose masses depend strongly on the functional and the U, and whose real carriers often hop as small polarons."}}, "run_times": {"this_property": ["r²SCAN+U single point with band energies, 7 runs (44 atoms, 75 k-points, spin-polarised): from 51 s (bands at 1 k-point) to 3.5 min (bands at 160 k-points) on 16 vCPUs (AMD EPYC), summing to 17 min.", "BoltzTraP2, band interpolation and Boltzmann transport (44 atoms, 24 bands, 203 irreducible k-points): 8 s on 4 vCPUs (Intel Xeon).", "Together these used 4.4 vCPU-hours."]}}